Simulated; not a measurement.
{"formula": "Ba3HfSn2O9", "space_group": "P-3m1", "property": "lattice thermal conductivity", "of": {"temperature_K": 600}, "method": {"name": "the phonons' Boltzmann equation with three-phonon, four-phonon and isotope scattering, and wave-like tunnelling between branches, on forces from r²SCAN", "program": "The DFT code, phono3py 4.13 and FourPhonon 1.3, with our own scripts for the force constants", "known_error": "In our test of r²SCAN near 300 K on 7 crystals with such strongly damped phonons, it was typically a factor of 1.4 from the measured value, and mostly too low."}, "notes": ["The crystal is taken as perfectly ordered, and any mixing of its elements on one kind of site, as in a solid solution, would usually lower the conductivity, and greatly if their masses differ widely.", "The conductivity is a mean over directions, for the perfect lattice as it is at 0 K, whether or not that survives to this temperature.", "The force constants were fitted to the forces in 84 randomly displaced supercells, with Born charges found by perturbation theory with r²SCAN.", "The strongest bonds set the cubic forces' share, which says little of a loosely held atom.", "The carriers' medians are weighted by the heat that each mode carries, and that of the free path needn't be the product of the other two. These medians follow whichever modes still carry the heat, so more scattering can raise them.", "Branches are counted from the lowest at each wavevector.", "The phonons' mesh has 567 wavevectors, and a listed mode's share of the heat is that of all its equivalent wavevectors together. The modes nearest Γ also stand for the longer waves that the mesh misses, so their shares, and those of the lowest frequencies, depend on the mesh. The four-phonon rates are sampled at random, so the lifetime and share of a mode that is scattered mostly that way can be far off.", "Tunnelling between branches is in the conductivity, and is left out of the shares of the heat and of the medians.", "An element's sites are numbered in the order in which the structure lists them.", "Wavevectors q are in the reciprocal axes of the conventional cell.", "The values leave out spin–orbit coupling.", "The remaining notes are on the crystal's structure and ground state.", "The gap in r²SCAN is typically 20 to 30% too narrow, by our tests."], "caution": "Some of these results are doubtful; see the notes after them.", "structure": {"cell": {"a": 5.862, "c": 7.181}, "sites": [["Ba", "1a", 0, 0, 0], ["Ba", "2d", "1/3", "2/3", 0.3303], ["Hf", "1b", 0, 0, 0.5], ["Sn", "2d", "1/3", "2/3", 0.833], ["O", "3e", 0.5, 0, 0], ["O", "6i", 0.1671, 0.8329, 0.6673]], "relaxed_in": "r²SCAN", "starting_structure": "a calculated one from the Alexandria database"}, "values": {"conductivity_W_per_m_K": 3.7, "conductivity_by_axis_W_per_m_K": {"a": 3.7, "b": 3.7, "c": 3.6}, "isotopically_pure_conductivity_W_per_m_K": 3.7, "conductivity_in_100_nm_grains_W_per_m_K": 3.0, "conductivity_by_axis_within_one_100_nm_grain_W_per_m_K": {"a": 3.0, "b": 3.0, "c": 2.9}, "frequency_below_which_heat_is_carried_in_100_nm_grains_cm-1": {"50%": 86, "90%": 303}, "percent_of_heat_by_the_lowest_three_branches_in_100_nm_grains": 52, "lattice_thermal_diffusivity_mm2_per_s": 1.3, "isochoric_heat_capacity_MJ_per_m3_K": 2.75, "heat_carriers": {"median_free_path_nm": 17, "median_speed_km_per_s": 3.0, "median_lifetime_ps": 4.9, "percent_of_heat_capacity_that_carries_half_the_heat": 0.74}, "frequency_below_which_heat_is_carried_cm-1": {"50%": 69, "90%": 280}, "percent_of_heat_by_frequency_cm-1": {"0 to 50": 33, "50 to 100": 31, "100 to 150": 13, "150 to 200": 7, "200 to 250": 3, "250 to 300": 4, "300 to 350": 5, "over 350": 3}, "percent_of_heat_by_branch": {"1": 18, "2": 19, "3": 26, "4": 1, "5": 1, "6": 1, "7 to 45": 34}, "modes_that_carry_the_most_heat": [{"branch": 3, "at": "q = (1/9, 0, 0)", "equivalent_wavevectors": 6, "frequency_cm-1": 45, "speed_km_per_s": 6.0, "lifetime_ps": 18, "percent_of_heat": 8.0}, {"branch": 3, "at": "q = (1/9, 0, 1/7)", "equivalent_wavevectors": 6, "frequency_cm-1": 60, "speed_km_per_s": 5.7, "lifetime_ps": 11, "percent_of_heat": 3.8}, {"branch": 2, "at": "q = (1/9, 0, 0)", "equivalent_wavevectors": 6, "frequency_cm-1": 26, "speed_km_per_s": 3.5, "lifetime_ps": 24, "percent_of_heat": 3.7}, {"branch": 3, "at": "q = (0, 0, 1/7)", "equivalent_wavevectors": 2, "frequency_cm-1": 42, "speed_km_per_s": 6.1, "lifetime_ps": 23, "percent_of_heat": 3.6}, {"branch": 1, "at": "q = (1/9, 0, 0)", "equivalent_wavevectors": 6, "frequency_cm-1": 26, "speed_km_per_s": 3.4, "lifetime_ps": 22, "percent_of_heat": 3.2}, {"branch": 3, "at": "q = (0, 1/9, 1/7)", "equivalent_wavevectors": 6, "frequency_cm-1": 60, "speed_km_per_s": 5.6, "lifetime_ps": 9.6, "percent_of_heat": 3.1}, {"branch": 2, "at": "q = (0, 1/9, 1/7)", "equivalent_wavevectors": 6, "frequency_cm-1": 35, "speed_km_per_s": 3.4, "lifetime_ps": 18, "percent_of_heat": 2.1}, {"branch": 3, "at": "q = (1/9, 1/9, 1/7)", "equivalent_wavevectors": 12, "frequency_cm-1": 84, "speed_km_per_s": 4.9, "lifetime_ps": 5.0, "percent_of_heat": 2.1}], "heat_capacity_weighted_anharmonic_linewidth_percent_of_frequency": 4.5, "cubic_forces_at_classical_thermal_displacements_percent_of_harmonic": 20, "four_phonon_percent_of_heat_carrying_phonons_scattering": 16, "tunnelling_percent_of_conductivity": 19}, "ground_state": {"method": "r²SCAN", "program": "dft", "energy_above_hull_meV_per_atom": 0, "magnetic_order": "none"}, "notes_on_the_results": {"notes": ["The conductivity would be 18% higher without four-phonon scattering, and unchanged in the relaxation-time approximation.", "Our own correction for the longest sound waves, which phono3py's mesh samples poorly, gives 12% of the conductivity.", "The grains' walls are taken to scatter every phonon. The conductivity in grains includes 0.68 W/(m K) of tunnelling, which was calculated again with the walls' scattering added to the modes' widths. The values by axis within one grain include tunnelling.", "Tunnelling isn't calculated again for the mean values without four-phonon scattering and with one isotope of each element, but is held at 0.68 W/(m K).", "By the fitted force constants, the lowest optical mode at Γ is 99 cm⁻¹, moving the atoms mostly along c, with 88% of its kinetic energy on Ba (48% on Ba1 and 39% on Ba2) and 11% on Hf; and the lowest mode of the waves that double the cell, at A, is 69 cm⁻¹, moving the atoms mostly perpendicular to c, with 63% of its kinetic energy on Ba (63% on Ba2) and 24% on Hf. A mode can be low because its atoms are heavy, so these shares needn't show which atom is held most loosely.", "At 600 K its phonons are strongly damped. Heat then also shifts their frequencies, which is left out, and can change the value by a third or more.", "A separate calculation of its harmonic spectrum, by frozen waves, found no imaginary mode at its own wavevectors."]}, "run_times": {"this_property": ["Drawing of randomly displaced supercells: 2 s on 4 vCPUs (AMD EPYC).", "r²SCAN single point, 66 runs: from 9 s (60 atoms, 6 k-points) to 38 s (75 atoms, 2×2×2 k-mesh) on 16 vCPUs (AMD EPYC), summing to 17 min.", "r²SCAN single point, 22 runs: from 19 s (45 atoms, 6 k-points) to 31 s (45 atoms, 2×2×2 k-mesh) on 4 vCPUs (AMD EPYC), summing to 9.0 min.", "r²SCAN DFPT permittivity and Born charges with their ground state (15 atoms, 4×4×4 k-mesh, further k-points of its own for the field's response): 18 s on 16 vCPUs (AMD EPYC).", "phono3py and FourPhonon, phonon Boltzmann transport with three-phonon scattering and randomly sampled four-phonon processes, after a fit of force constants to given forces (15 atoms, 567 three-phonon q-points): 4.0 min on 16 vCPUs (Intel Xeon).", "Together these used 6.2 vCPU-hours."]}}